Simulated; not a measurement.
{"step": "SiCl3OH* → SiCl3* + OH*", "face": "hexagonal MoSi₂(10-11)", "about": "Part of a network of reactions for the thermal atomic layer deposition of MoSi2 on itself. The slab was cut from the crystal at rev-vdW-DF2's lattice (a = 4.612, c = 6.600 Å), and is 6.8 Å thick, with its lowest 45% of atoms held and Si outermost. In rev-vdW-DF2 it had the lowest surface energy, by only 0.7%, of 24 endings of 6 low-index faces that aren't polar, each in its smallest cell, at chemical potentials midway between those of the film's equilibria with its two neighbouring solids. In rev-vdW-DF2's tests of this slab with Cl, CO and an adatom, a finer k-mesh than the energies' moved an energy of adsorption by up to 0.02 eV (1.5%), a wider cell (where the site was the same) by 0.02 eV (1.3%), and more held layers by 0.03 eV (2.0%), where the percentages are of those energies' mean size. The solid MoSi2 of a cycle's reactions is the usual form, against which this one's static energy is +0.028 eV an atom in rev-vdW-DF2. The film is taken to be this form of the crystal, though it may grow in another, or be amorphous.", "method": "Plane-wave PAW DFT in our DFT code. rev-vdW-DF2 made the structures and vibrations, from starts that learned potentials proposed, and r²SCAN+rVV10, optB88-vdW and RPBE are single points on those structures. optB88-vdW is close kin to rev-vdW-DF2, so their agreement shows little, and RPBE has no dispersion, so it binds large fragments too weakly. A star marks what is adsorbed. Each fragment is alone in its cell on a clean face, where a film that grows is crowded and rough. Energies are electronic, with no zero-point energy unless they say so. The slab is Mo18Si42, with its lowest 27 atoms held, in a cell of 1.07 nm² by 25 Å, with a dipole correction. Its k-mesh is 2×2 shifted for structures and 3×3 for energies, which are extrapolated from a Gaussian smearing of 0.2 eV. Each energy had a search for lower electronic states. rev-vdW-DF2's also tested for a magnet, and the other methods have spin only where it found one. Wavenumbers are with the slab held still, so by the reduced mass the stretch of a bond to one of its atoms is too low, by up to about half where that atom is much the lighter. Reactants and products are each at their lowest found, and apart, from runs that aren't among those timed here. For a metal complex that any cycle doses, a whole silane, H2, O2, O3 and N2O, that is only among the forms in which it lands from the gas. Free molecules and solids were relaxed in rev-vdW-DF2 too, in cells and meshes of their own, and each method has one cutoff for them and the slab. Atoms count as bonded within 1.22 times the sum of their covalent radii plus 0.1 Å, and hollows of different stacking aren't told apart.", "search": "The learned potential PET-MAD began 18 scans and 40 guesses with the bonds half made, and refined the lowest, which it also tried at 24 other places. Another learned potential climbed from 32 copies of the lowest tops. DFT tried 3 of the lowest paths, and a lower one may exist. Moves between sites and conformers are taken to be faster than the step. One calculator jumped between all these structures, which is the likely cause of any warning on its trajectory's energy.", "known_errors": ["Against 15 barriers of small molecules on Ru, Rh, Ir and NiAl, derived from measurements (three are those of functionals that match molecular beams, one of them RPBE), the mean absolute error was 0.41 eV (46% of the mean size) in rev-vdW-DF2, 0.50 (55%) in r²SCAN+rVV10, 0.35 (39%) in optB88-vdW and 0.16 (18%) in RPBE. On average rev-vdW-DF2 put the 7 from the gas 0.56 eV (77%) too low, the 5 splittings on the surface 0.29 eV (31%) too low and the 3 recombinations 0.28 eV (22%) too high. In rev-vdW-DF2, 29 differences between them of over 0.2 eV (0.87 on average) were 58% off, and 86% had the right sign. So rev-vdW-DF2 missed our pass mark (0.2 eV and 25%, with differences under 50% off and 85% right in sign). RPBE met it. Trends between faces are barely tested. No measured case had a halogen, a precursor or a large ligand, or was on Mo or a silicide.", "A random 162 steps were searched again on PET-MAD alone, about three times as hard and from another seed. In rev-vdW-DF2 its top was over 0.1 eV lower (about 14% of a typical barrier) in 24, and that much higher in 11. Only 10 of the lower ones were converged saddles that lead to the products, and those were at most 0.5 eV lower.", "As a test of the program alone, VASP made r²SCAN+rVV10 single points on the same structures for 1099 steps of smaller fragments without spin. Its barriers differed from our DFT code's by a mean 0.004 eV (0.6% of their mean size), and by at most 0.03."], "outcome": "The top is a saddle that was converged on DFT's forces, with a negative curvature along its mode. DFT relaxations from its two sides gave the structures before and after it. Those could stop at 0.05 eV/Å, so either may be a shelf and no true minimum.", "top_above_the_reactants_eV": {"rev-vdW-DF2": 0.65, "r²SCAN+rVV10": 0.69, "optB88-vdW": 0.7, "RPBE": 0.93, "range": "0.28 eV, 38% of their mean size (0.05 eV without RPBE)"}, "top_above_the_free_molecule_eV": {"rev-vdW-DF2": 0.1, "r²SCAN+rVV10": 0.13, "optB88-vdW": 0.05, "RPBE": 1.07, "range": "1.02 eV, 302% of their mean size (0.08 eV without RPBE)", "signs": "agree"}, "reaction_energy_eV": {"rev-vdW-DF2": -0.38, "r²SCAN+rVV10": -0.43, "optB88-vdW": -0.37, "RPBE": 0.01, "range": "0.44 eV, 148% of their mean size (0.06 eV without RPBE)", "signs": "too near zero to tell"}, "rates": {"about": "By transition-state theory, at kT/h over the highest in free energy of the top and the two sides, with no tunnelling, diffusion or count of equivalent paths. Where two fragments meet, a constant is per site, and is to be multiplied by both coverages. The adsorbate's atoms vibrate harmonically on a rigid slab, with imaginary modes and those under 50 cm⁻¹ raised to that, which understates the entropy of what is loosely bound.", "°C": [200, 300, 400], "forward": {"rev-vdW-DF2_zero_point_change_to_the_top_eV": -0.01, "rev-vdW-DF2_prefactor_over_the_top_at_300_°C_per_s": "2.4e+11", "log10_rate_constant_per_s": {"rev-vdW-DF2": [4.5, 5.7, 6.6], "r²SCAN+rVV10": [4.1, 5.3, 6.2], "optB88-vdW": [4.0, 5.3, 6.2], "RPBE": [1.6, 3.3, 4.5], "range": [2.9, 2.4, 2.1], "range_without_RPBE": [0.5, 0.4, 0.4]}}, "backward": {"rev-vdW-DF2_zero_point_change_to_the_top_eV": -0.01, "rev-vdW-DF2_prefactor_over_the_top_at_300_°C_per_s": "2.1e+12", "log10_rate_constant_per_s": {"rev-vdW-DF2": [1.4, 3.3, 4.7], "r²SCAN+rVV10": [0.5, 2.5, 4.0], "optB88-vdW": [0.9, 2.9, 4.3], "RPBE": [2.6, 4.3, 5.5], "range": [2.1, 1.8, 1.5], "range_without_RPBE": [0.9, 0.8, 0.7]}}, "from_the_gas": {"about": "Of an ideal gas that is trapped at every collision, and then either leaves or takes this step, on 15 sites a nm².", "collisions_per_site_and_s_at_10_Pa": [6600.0, 6000.0, 5500.0], "log10_chance_per_collision": {"rev-vdW-DF2": [-6.9, -6.5, -6.3], "r²SCAN+rVV10": [-7.2, -6.8, -6.5], "optB88-vdW": [-6.4, -6.1, -5.9], "RPBE": [-17.3, -15.1, -13.6], "range": [10.9, 9.0, 7.7], "range_without_RPBE": [0.8, 0.7, 0.6]}}}, "in_rev-vdW-DF2": {"apart": {"SiCl3OH*": "no bond to the slab", "SiCl3*": "Si to 1 Si", "OH*": "O to 1 Mo and 1 Si"}, "along_the_path": {"before": {"eV_against_the_top_on_the_structures_mesh": -0.58, "parting_O1–Si3_Å": 1.62, "bonded": "no bond to the slab"}, "top": {"eV_against_the_top_on_the_structures_mesh": 0.0, "parting_O1–Si3_Å": 1.9, "bonded": "O to 1 Si; Si to 1 Si"}, "after": {"eV_against_the_top_on_the_structures_mesh": -0.71, "parting_O1–Si3_Å": 3.4, "bonded": "O to 1 Si; Si to 1 Si"}}, "at_the_top": {"bonds_to_the_slab_Å": {"O1–Si(s)": [1.82], "Si3–Si(s)": [2.48]}, "own_bonds_Å": {"O1–H2": 0.98, "O1–Si3": 1.9, "Si3–Cl4": 2.07, "Si3–Cl5": 2.13, "Si3–Cl6": 2.13}, "bader_charge_e": -0.56, "bader_charges_e": {"O1": -1.46, "H2": 0.6, "Si3": 2.44, "Cl4": -0.73, "Cl5": -0.71, "Cl6": -0.7}, "work_function_eV": {"clean": 5.07, "with_it": 5.54}, "largest_move_of_a_slab_atom_Å": 0.14, "wavenumbers_cm-1": "39i 26 52 69 97 114 164 193 215 253 309 398 424 456 527 546 986 3472", "structure_Å": "O1 0.00 0.00 1.29; H2 -0.52 0.63 1.84; Si3 0.50 -1.55 2.26; Cl4 2.45 -1.20 2.86; Cl5 -0.63 -0.67 3.84; Cl6 -0.11 -3.53 2.76; Si(s) -0.34 0.01 -0.51; Si(s) 0.83 -2.35 -0.06"}}, "notes": ["SiCl3OH* is taken as it lands from the gas, with no full bond from its Si to the slab. A form with one may be much lower, and may be the one in which it lands on another face.", "In RPBE the reactant lies above the free molecule at this structure, so that method's rates here mean little."], "run_times": ["a search for a fragment's poses with the learned potential PET-MAD (66 atoms): 512 s on 16 vCPUs (Intel Xeon).", "a search for a step's saddles with the learned potential PET-MAD (66 atoms): 1,177 s on 16 vCPUs (Intel Xeon).", "rev-vdW-DF2 search for a saddle and its ends in our DFT code, with the learned potential PET-MAD choosing the steps, 2 runs (66 atoms): 596 to 718 s each on 16 vCPUs (AMD EPYC, Intel Xeon).", "rev-vdW-DF2 relaxation of a slab in our DFT code (60 atoms): 35 s on 16 vCPUs (Intel Xeon).", "rev-vdW-DF2 single point on a slab in our DFT code, with a search for lower electronic states, 3 runs (60 to 66 atoms): 21 to 159 s each on 16 vCPUs (AMD EPYC, Intel Xeon).", "r²SCAN+rVV10 single point on a slab in our DFT code, with a search for lower electronic states, 2 runs (60 to 66 atoms): 94 to 130 s each on 16 vCPUs (AMD EPYC, Intel Xeon).", "optB88-vdW single point on a slab in our DFT code, with a search for lower electronic states, 2 runs (60 to 66 atoms): 21 to 38 s each on 16 vCPUs (AMD EPYC, Intel Xeon).", "RPBE single point on a slab in our DFT code, with a search for lower electronic states, 2 runs (60 to 66 atoms): 19 to 33 s each on 16 vCPUs (AMD EPYC, Intel Xeon).", "searches for saddles and their ends with a learned potential, and not DFT (66 atoms): 33 s on one shared H100.", "rev-vdW-DF2 force constants of an adsorbate by finite differences in our DFT code (66 atoms): 624 s on 16 vCPUs (AMD EPYC)."]}